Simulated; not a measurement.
{"formula": "RuPd4Pt15", "space_group": "P4/mmm", "property": "electric field gradients and quadrupole couplings", "method": {"name": "r²SCAN", "program": "dft", "known_error": "In our tests on 74 crystals, none a known magnet or with a U, 83 quadrupole couplings lay typically 10% from the measured ones, but small ones can be far off, and in four salts with nearly degenerate d orbitals Fe's Mössbauer splittings were mostly 1.6 to 3 times too large."}, "notes": ["Spin–orbit coupling is left out, which can move the gradients at and beside Pt. In our tests it moved some heavy elements' by next to nothing, and Bi's in Bi₂Se₃ by over half.", "The gradients are those of the magnetic state, whose order, uneven filling of the orbitals or slight distortion can give a site a gradient or an asymmetry that the structure's symmetry forbids.", "The remaining notes are on the crystal's structure and ground state.", "The magnetic orders were compared without spin–orbit coupling, which is strong on Ru, and can change which is lowest.", "r²SCAN can give a metal moments that are too large, or that the real one lacks, and can choose the wrong order."], "caution": "Some of these results are doubtful; see the notes after them.", "values": {"sites": null}, "structure": {"cell": {"a": 3.925, "c": 19.652}, "sites": [["Ru", "1a", 0, 0, 0], ["Pd", "2g", 0, 0, 0.1986], ["Pd", "2g", 0, 0, 0.3999], ["Pt", "1c", 0.5, 0.5, 0], ["Pt", "2e", 0, 0.5, 0.5], ["Pt", "2h", 0.5, 0.5, 0.1995], ["Pt", "2h", 0.5, 0.5, 0.3998], ["Pt", "4i", 0, 0.5, 0.098], ["Pt", "4i", 0, 0.5, 0.2997]], "relaxed_in": "r²SCAN", "starting_structure": "a calculated one from the Alexandria database"}, "ground_state": {"method": "r²SCAN", "program": "dft", "energy_above_hull_meV_per_atom": 4, "magnetic_order": "antiferromagnetic"}, "notes_on_the_results": {"notes": ["The gradients are for atoms at rest. Vzz is the tensor's principal value of largest size, in 10²¹ V/m², and η its asymmetry. A site's number counts its element's sites in the structure's order. None is given as a value, since a gradient at Pt didn't settle.", "At Pt1, Vzz = −3.32 along c and η = 0.22.", "The gradient at Pt2 didn't settle, since its Vzz of about +0.40 changes by 0.36 on a coarser mesh of k-points.", "The gradient at Pt3 didn't settle, since its Vzz of about +0.35 changes by 0.26 on a coarser mesh of k-points.", "At Pt4, Vzz = +0.83 along c and η = 0.21. A coarser mesh of k-points changes it by 12%.", "At Pt5, Vzz = −2.12 to −1.43 at right angles to c and η = 0.05 to 0.15. A coarser mesh of k-points changes it by 14%.", "The gradient at Pt6 didn't settle, since its Vzz of about +1.29 changes by 0.44 on a coarser mesh of k-points.", "By Löwdin's projections, Pt1's d orbitals hold 8.91 electrons, and dxy + dx²−y² − (dxz + dyz)/2 − dz² is −0.01, with z along the axis of Vzz; Pt4's d orbitals hold 8.94 electrons, and dxy + dx²−y² − (dxz + dyz)/2 − dz² is +0.06, with z along the axis of Vzz; Pt5's d orbitals hold 8.92 electrons, and dxy + dx²−y² − (dxz + dyz)/2 − dz² is +0.01, with z along the axis of Vzz. These counts move charge from anions to cations, so they compare only between sites with like neighbours, and to about 0.03 electron. A positive imbalance makes Vzz more positive, but uneven p orbitals, which aren't counted, often outweigh it.", "Vzz at other sites: Ru +1.24, Pd1 −0.32, Pd2 −0.07. Vzz at Pd is unsure, since it changes much with the k-points.", "At another element's site that isn't called unsure, a coarser mesh of k-points may change the gradient by up to a quarter, or by 0.04 × 10²¹ V/m² where it is small."]}, "run_times": {"this_property": ["r²SCAN single point with electric field gradients (40 atoms, 160 k-points, spin-polarised, 800 eV cutoff): 5.5 min on 32 vCPUs (Intel Xeon).", "r²SCAN single point with electric field gradients (40 atoms, 112 k-points, spin-polarised, 800 eV cutoff): 16 min on 16 vCPUs (Intel Xeon).", "r²SCAN single point (40 atoms, 200 k-points, spin-polarised): 11 min on 16 vCPUs (Intel Xeon).", "Together these used 10 vCPU-hours."]}}